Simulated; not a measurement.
{"material": "amorphous Si₆₄Ca₂₈B₈ oxide", "family": "silicate glasses and oxynitrides", "design": {"base": "Si", "second": "B", "second_percent": 8, "third": "Ca", "third_percent": 28, "fourth": null, "fourth_percent": 0, "nitrogen": 0}, "nominal_atomic_percent": {"B": 2.99, "Ca": 10.45, "O": 62.69, "Si": 23.88}, "method": "The learned potential PET-MAD-S 1.6 cooled 6 melts of about 100 atoms (starting temperature 3900 to 4500 K) at 110 to 120 K/ps, with its pressure corrected to DFT's, to 45% of their starting temperature, and then to 300 K in a few ps. r²SCAN+rVV10 then relaxed each glass's atoms and volume at 0 K. Springs kept the hot anions from pairing. So fast a quench leaves more disorder than a real glass has, and the composition may really crystallise or unmix. VASP then calculated the cells in r²SCAN+rVV10 at one k-point, without spin. A cell counts as relaxed if no force is over 0.15 eV/Å. A learned potential proposes how the ions follow a strain or a field, and directions in which it slides are pinned. That can leave one cell's modulus a fifth too high. The moduli are Voigt's averages, an upper bound. Neighbours are counted within 1.32 times the cation's usual distance to its three nearest anions, and their means are over the cations. The mean bond length averages each kind of bond's median. The formation energy is from the elements' crystals and molecules, whose runs had their own cutoff and k-meshes, with no correction. The electrons' responses are plain r²SCAN's. The spectrum is of independent electrons on a finer mesh, with the empty bands raised by HSE06's shift. Tauc's line is fitted where α is 30,000 to 200,000 per cm, and no gap is given where it ends well below the cells' lowest transitions. The index is at 633 nm, from ε∞ in a finite field, with that spectrum's dispersion.", "check_against_measurements": {"summary": "Against measurements on dense films and bulk glasses of oxides and oxynitrides, this method's mean error, and its root-mean-square error in a change, were: density 1% low and 5% (45 cases); Young's modulus 18% low and 21% (29 cases); index 1% high and 3% (34 cases); dielectric constant κ 3% low and 37% (76 cases); Tauc gap 13% low and 23% (31 cases, and 1 with no value). Over amorphous materials of all sorts, they were 1% high and 2% for 50 bond lengths, and 1% high and 13% for 53 coordination numbers. No formation energy or thermal conductivity was compared.", "properties": {"density": {"bar": "met", "least_change_taken_as_resolved": "12%"}, "Young's modulus": {"bar": "missed, with an error in a change of 21% (23% among films), against a bar of 11% and 64% for predicting no change", "least_change_taken_as_resolved": "26%"}, "refractive index": {"bar": "missed, with an error in a change of 4.1% among films, against a bar of 3.5% and 19% for predicting no change", "least_change_taken_as_resolved": "7%"}, "dielectric constant κ": {"bar": "missed, with an error in a change of 37% (45% among films), against a bar of 15% and 90% for predicting no change", "least_change_taken_as_resolved": "45%"}, "Tauc gap": {"bar": "missed, with an error in a change of 23%, against a bar of 9% and 39% for predicting no change", "least_change_taken_as_resolved": "26%"}, "mean bond length": {"bar": "missed, with an error in a change of 2.7% among films, against a bar of 2% and 22% for predicting no change", "least_change_taken_as_resolved": "4%"}, "mean coordination number": {"bar": "missed, with an error in a change of 13% (15% among films), against a bar of 10% and 69% for predicting no change", "least_change_taken_as_resolved": "17%"}}}, "density_g_per_cm3": {"mean": 2.534, "standard_error": 0.046, "cells": 6}, "youngs_modulus_gpa": {"mean": 62.613, "standard_error": 3.355, "cells": 6}, "refractive_index": {"mean": 1.566, "standard_error": 0.011, "cells": 4}, "static_dielectric_constant": {"mean": 6.169, "standard_error": 0.177, "cells": 4}, "tauc_gap_ev": {"mean": 6.62, "standard_error": 0.062, "cells": 4}, "mean_coordination": {"mean": 4.458, "standard_error": 0.071, "cells": 6}, "mean_bond_length_angstrom": {"mean": 1.888, "standard_error": 0.015, "cells": 6}, "formation_energy_ev_per_atom": {"mean": -3.056, "standard_error": 0.011, "cells": 6}, "reuss_lower_bound_on_youngs_modulus_gpa": 53.24, "neighbours": {"B": {"O": {"number": 3.056, "median_distance_angstrom": 1.374}}, "Ca": {"O": {"number": 5.841, "median_distance_angstrom": 2.38}}, "O": {"B": {"number": 0.146, "median_distance_angstrom": 1.374}, "Ca": {"number": 0.974, "median_distance_angstrom": 2.38}, "Si": {"number": 1.534, "median_distance_angstrom": 1.625}}, "Si": {"O": {"number": 4.028, "median_distance_angstrom": 1.625}}}, "spectrum": {"note": "Near and below the gap it includes the defect states that so fast a quench leaves.", "photon_energy_ev": [5.6, 6.1, 6.6, 7.1, 7.6, 8.1, 8.6, 9.1, 9.6], "epsilon_2": [0.001, 0.009, 0.037, 0.107, 0.209, 0.402, 0.722, 1.187, 1.695]}, "notes_on_the_results": {"remarks": ["HSE06's highest filled and lowest empty levels at Γ, which may be a defect's, lie 5.89, 5.59, 5.51, 5.19 eV apart in the cells. It puts the six levels on each side of the gap 1.18 eV further apart, on average, than r²SCAN does.", "Tauc's line is fitted to the cells' mean r²SCAN spectrum of independent electrons, raised by that much, where α is 30,000 to 200,000 cm⁻¹. α first reaches 10,000 cm⁻¹ at 6.70 eV and 100,000 cm⁻¹ at 8.25 eV.", "The cells' own indices are 1.598, 1.555, 1.557, 1.552, and those cells' mean density is 2.552 g/cm³."]}, "run_times": ["melt and quench on the learned potential PET-MAD-S 1.6 (with VASP's single points, to correct its pressure), 6 runs (99 to 102 atoms): 5,075 to 7,399 s each on 4 vCPUs (AMD EPYC, Intel Xeon).", "r²SCAN+rVV10 relaxation in VASP, 6 runs (99 to 102 atoms): 277 to 1,961 s each on 16 vCPUs (AMD EPYC, Intel Xeon).", "r²SCAN response to a field in VASP, 4 runs (99 to 102 atoms): 780 to 2,984 s each on 16 vCPUs (AMD EPYC, Intel Xeon).", "r²SCAN+rVV10 force constants in VASP, 4 runs (99 to 102 atoms): 518 to 1,382 s each on 16 vCPUs (AMD EPYC, Intel Xeon).", "r²SCAN+rVV10 elastic constants in VASP, 6 runs (99 to 102 atoms): 685 to 1,883 s each on 16 vCPUs (AMD EPYC, Intel Xeon).", "HSE06 levels in VASP, 4 runs (99 to 102 atoms): 203 to 298 s each on 16 vCPUs (AMD EPYC).", "r²SCAN optical spectrum in VASP, 4 runs (99 to 102 atoms): 690 to 926 s each on 16 vCPUs (AMD EPYC)."]}